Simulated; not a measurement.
{"formula": "Pd2Si", "space_group": "Pnma", "property": "electric field gradients and quadrupole couplings", "method": {"name": "r²SCAN", "program": "our DFT code", "known_error": "In our tests on 74 crystals, 83 quadrupole couplings of various elements lay typically 10% from the measured ones, and within 25% four times in five, though small ones can be far off."}, "notes": ["The gradients are for atoms at rest. Vzz is the tensor's principal value of largest size. A coupling is the size of eQVzz/h, for the isotope's tabulated quadrupole moment Q (Stone, IAEA, INDC(NDS)-0833, 2021). A site's number counts its element's sites in the structure's order."], "caution": "Some of these results are doubtful; see the notes after them.", "values": {"sites": {"Pd1": {"Vzz_1e21_V_per_m2": -2.04, "asymmetry": 0.67, "Vzz_axis": "at 73° to its shortest bond (to Si)", "isotope": "105Pd", "quadrupole_coupling_size_MHz": 32.6, "highest_NQR_line_MHz": 9.11}, "Pd2": {"Vzz_1e21_V_per_m2": 2.66, "asymmetry": 0.78, "Vzz_axis": "at 25° to its shortest bond (to Si)", "isotope": "105Pd", "quadrupole_coupling_size_MHz": 42.4, "highest_NQR_line_MHz": 11.6}, "Si": {"Vzz_1e21_V_per_m2": -1.5, "asymmetry": 0.29}}}, "structure": {"cell": {"a": 6.299, "b": 3.708, "c": 7.296}, "sites": [["Pd", "4c", 0.0294, 0.25, 0.1582], ["Pd", "4c", 0.1396, 0.25, 0.5707], ["Si", "4c", 0.2516, 0.25, 0.8767]], "relaxed_in": "r²SCAN", "starting_structure": "a calculated one from the Alexandria database"}, "ground_state": {"method": "r²SCAN", "program": "our DFT code", "energy_above_hull_meV_per_atom": 0, "magnetic_order": "none"}, "notes_on_the_results": {"notes": ["At Pd1, a coarser mesh of k-points changes the gradient by 11%.", "At Pd2, a coarser mesh of k-points changes the gradient by 6%.", "By Löwdin's projections, Pd1's d orbitals hold 9.31 electrons, and dxy + dx²−y² − (dxz + dyz)/2 − dz² is −0.06, with z along the axis of Vzz; Pd2's d orbitals hold 9.28 electrons, and dxy + dx²−y² − (dxz + dyz)/2 − dz² is +0.04, with z along the axis of Vzz. These counts move charge from anions to cations, so they compare only between sites with like neighbours, and to about 0.03 electron. A positive imbalance makes Vzz more positive, but uneven p orbitals, which aren't counted, often outweigh it.", "The gradient at Pd1 and Pd2 is what is left of large parts that cancel. In our repeats of gradients over 0.3 × 10²¹ V/m² that passed our other checks, our DFT code's and VASP's sizes differed by over a quarter at 3 of 36 sites of Pd and 12 of 55 of Pt.", "At Si, a coarser mesh of k-points may change the gradient by up to a quarter, or by 0.04 × 10²¹ V/m² where it is small."]}, "run_times": {"this_property": ["Our DFT code, r²SCAN single point with electric field gradients (12 atoms, 1,008 k-points): 13 s on 16 vCPUs (AMD EPYC).", "Our DFT code, r²SCAN single point with electric field gradients (12 atoms, 500 k-points): 20 s on 4 vCPUs (AMD EPYC).", "Our DFT code, r²SCAN single point (12 atoms, 500 k-points): 31 s on 4 vCPUs (AMD EPYC).", "Together these used 6.9 vCPU-minutes."]}}